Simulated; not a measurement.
{"formula": "La6IrSb2", "space_group": "P-62m", "property": "plasma frequency and Fermi velocity", "method": {"name": "r²SCAN+rVV10", "program": "The DFT code and BoltzTraP2 26.3.1", "known_error": "In our tests on 28 metals, its plasma frequencies missed the measured ones by 13% in the median and were mostly too high, most of all in the magnets Fe and FeSn, at 1.7 and 2.6 times the measured."}, "notes": ["BoltzTraP2 interpolated the bands from 335 irreducible k-points. The sums over the Fermi surface are at 300 K, without spin–orbit coupling, averaged over magnetic domains. The plasma frequency is Drude's, unscreened. All electrons are taken to have one mean free path λ, which isn't calculated. Correlations that make electrons heavier are left out.", "These are the figures of the magnetic order that is given, and can change much with that order.", "The remaining notes are on the crystal's structure and ground state.", "r²SCAN+rVV10 can give a metal moments that are too large, or that the real one lacks, and can choose the wrong order."], "caution": "The crystal's structure or ground state is in some doubt; see the notes after the results.", "structure": {"cell": {"a": 8.723, "c": 4.234}, "sites": [["La", "3f", 0.4086, 0, 0], ["La", "3g", 0.7616, 0, 0.5], ["Ir", "1a", 0, 0, 0], ["Sb", "2d", "1/3", "2/3", 0.5]], "relaxed_in": "r²SCAN+rVV10", "starting_structure": "a calculated one from the Alexandria database"}, "values": {"plasma_frequency_eV": 1.76, "rms_fermi_velocity_1e5_m_per_s": 2.1, "resistivity_times_mean_free_path_1e-16_ohm_m2": 36.7, "lowest_plasma_frequency_eV": 1.58, "highest_plasma_frequency_eV": 2.07, "resistivity_times_mean_free_path_along_best_axis_1e-16_ohm_m2": 26.3, "resistivity_times_mean_free_path_along_worst_axis_1e-16_ohm_m2": 45.6, "spin_polarisation_of_current_percent": 5}, "ground_state": {"method": "r²SCAN+rVV10", "program": "dft", "energy_above_hull_meV_per_atom": 53, "magnetic_order": "ferromagnetic", "kind_of_order_is_decided_in_this_method": false}, "notes_on_the_results": {"notes": ["The plasma frequency is 1.58 eV in the ab plane and 2.07 along c, with a root mean square of 1.76.", "The resistivity times λ is 45.6 × 10⁻¹⁶ Ω m² in the ab plane and 26.3 along c, with a harmonic mean of 36.7.", "The mean plasma frequency is 1.28 eV for the majority spin and 1.21 eV for the minority spin, which add in squares. In these sums the two spins have 0.26 and 0.57 states per eV and atom, with root-mean-square velocities of 2.75 and 1.74 × 10⁵ m/s. With one relaxation time, the current's spin polarisation is 5%, in favour of the majority spin.", "The remaining notes are on the crystal's structure and ground state.", "The magnetic order is undecided, since the lowest states are too close to rank with confidence.", "In its magnetic order, a distortion strains the crystal by up to 0.6% and shifts atoms by up to 0.05 Å, which is averaged out in the structure that is given."]}, "run_times": {"this_property": ["r²SCAN+rVV10 single point with band energies, 5 runs (9 atoms, 432 k-points, spin-polarised): from 87 s (bands at 56 k-points) to 3.6 min (bands at 335 k-points) on 16 vCPUs, summing to 11 min.", "BoltzTraP2, band interpolation and Boltzmann transport, 3 runs (9 atoms): from 4 s (13 bands, 56 irreducible k-points) to 5 s (14 bands, 335 irreducible k-points) on 4 vCPUs (Intel Xeon), summing to 13 s.", "Together these used 3.0 vCPU-hours."]}}